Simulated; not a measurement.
{"formula": "TaFe2B2", "space_group": "I4/mmm", "property": "magnetic ground state among collinear orders", "method": {"name": "r²SCAN", "program": "dft", "known_error": "On metals of V to Ni other than oxides and halides in our tests, it told rightly whether a magnet has a net moment or is an antiferromagnet in 82 of 96, made strong magnets' net moments 14% too large on average, and gave moments to 13 of 22 that have no magnetic order. Its competing phases and elements may have used any of our builds. Put on one zero, their energies agreed within 0.13 meV per atom in nine of ten, but about one magnetic run in fifty ended in another state."}, "notes": ["The moments are spins alone, and a site's is that within a sphere whose radius is about 0.4 of its atom's shortest bond.", "The values with spin–orbit coupling rest on a further run, with no atom moved and the spins started along c. All the others leave it out.", "The polarisation is averaged over about 0.1 eV.", "Moments that are too large can reverse the polarisation's sign, as they do in iron.", "r²SCAN puts the magnetic metals Cr, Fe and Co too low in energy beside many of their compounds, so one that has been made can seem unstable, most of all where that element is among its competing phases.", "In our tests r²SCAN made most magnetic metals' net moments too large, a few by over half. A weak moment can be several times too large, and even a large one may not be real."], "caution": "Some of these results are doubtful; see the notes after them.", "values": {"magnetic_order": "ferromagnetic", "kind_of_order_is_decided_in_this_method": false, "net_moment_μB_per_formula_unit": 4.3, "magnetisation_T": 1.0, "site_moments_μB": {"Fe": 2.16, "B": -0.04}, "spin_polarisation_at_fermi_level_percent": 13, "with_spin_orbit": {"sizes_of_spin_moments_μB": {"Fe": 2.18}, "net_spin_moment_μB_per_formula_unit": 4.34}, "without_it_on_the_same_k_points": {"sizes_of_spin_moments_μB": {"Fe": 2.18}, "net_spin_moment_μB_per_formula_unit": 4.34}, "list_of_orders": [{"order": "parallel spins", "energy_meV_per_magnetic_atom": 0}, {"order": "spins opposed in none of the Fe–Fe pairs at 2.33 Å and all at 4.59 Å", "energy_meV_per_magnetic_atom": 3.4}, {"order": "spins opposed in 1/4 of the Fe–Fe pairs at 2.33 Å and all at 4.59 Å", "energy_meV_per_magnetic_atom": 57}, {"order": "spins opposed in 1/4 of the Fe–Fe pairs at 2.33 Å and none at 4.59 Å", "energy_meV_per_magnetic_atom": 86}, {"order": "spins opposed in all of the Fe–Fe pairs at 2.33 Å and none at 4.59 Å", "energy_meV_per_magnetic_atom": 391}]}, "structure": {"cell": {"a": 3.296, "c": 9.189}, "sites": [["Ta", "2a", 0, 0, 0], ["Fe", "4d", 0, 0.5, 0.25], ["B", "4e", 0, 0, 0.4054]], "relaxed_in": "r²SCAN", "starting_structure": "a calculated one from the Alexandria database"}, "ground_state": {"method": "r²SCAN", "program": "dft", "energy_above_hull_meV_per_atom": 55}, "notes_on_the_results": {"notes": ["By their coarse meshes of k-points, the list's energies can be several meV off.", "The magnetic order is undecided, since the lowest states are too close to rank with confidence. One of them has opposed spins and no net moment, and the values are for another.", "This is the lowest state found from 16 collinear starts. The list's distances and energies, per Fe, are from rougher runs with fewer k-points, on the structure relaxed from parallel spins. With the two compared states relaxed and with the full k-points, the best other state lies 0.9 meV per Fe higher. The list leaves out further states, from +172 up."]}}